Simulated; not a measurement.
{"formula": "NaGe3P3", "space_group": "Pmc2_1", "property": "relaxed structure and ground state", "method": {"name": "r²SCAN", "program": "dft", "in_general": "The crystal is relaxed with density functional theory in a plane-wave PAW code, using r²SCAN, a meta-GGA functional, with spin. DFT starts from a learned potential's guess (PET-MAD or PET-OMat) where that lies near the starting structure, and from the starting structure too where the guess goes far. A few collinear magnetic orders are tried wherever a moment survives, and the relaxation keeps the starting symmetry unless such an order lowers it. All this is at 0 K, for perfectly ordered crystals, without zero-point energy, spin–orbit coupling, a Hubbard U or long-range dispersion forces."}, "structure": {"cell": {"a": 3.63, "b": 8.412, "c": 10.444}, "sites": [["Na", "2a", 0, 0.1345, 0], ["Ge", "2a", 0, 0.2053, 0.2854], ["Ge", "2a", 0, 0.502, 0.8508], ["Ge", "2b", 0.5, 0.317, 0.5853], ["P", "2a", 0, 0.2725, 0.7209], ["P", "2b", 0.5, 0.129, 0.4226], ["P", "2b", 0.5, 0.434, 0.9875]], "relaxed_in": "r²SCAN", "starting_structure": "a measured one from the Crystallography Open Database", "before_relaxation": {"space_group": "Pmc2_1", "cell": {"a": 3.628, "b": 8.407, "c": 10.332}, "sites": [["Na", "2a", 0, 0.13, 0], ["Ge", "2a", 0, 0.2058, 0.277], ["Ge", "2a", 0, 0.4969, 0.8549], ["Ge", "2b", 0.5, 0.3148, 0.588], ["P", "2a", 0, 0.2654, 0.7242], ["P", "2b", 0.5, 0.1288, 0.423], ["P", "2b", 0.5, 0.4323, 0.9948]]}}, "values": {"volume_Å3_per_atom": 22.78, "density_g_per_cm3": 3.48, "formation_energy_eV_per_atom": -0.222, "cohesive_energy_eV_per_atom": 3.49, "band_gap_eV": 1.39, "least_direct_gap_eV": 1.7, "magnetic_order": "none"}, "measured": ["Measured at 93 K: a = 3.628 Å, b = 8.407 Å and c = 10.332 Å (Feng et al., Dalton Transactions, 2011; COD 7017702). The relaxed volume is 1.2% larger. In the measured cell, the relaxed fractional coordinates put every atom within 0.11 Å of its measured place. One Ge atom's nearest Na in the measured crystal lies at 2.93 Å, and in the relaxed one those two lie 3.04 Å apart. One Ge atom's nearest Ge in the measured crystal lies at 2.63 Å, and in the relaxed one those two lie 2.56 Å apart. Either the calculation or the measurement may be at fault, since published coordinates are often much less sure than the cell."], "notes_on_the_results": {"notes": ["Relaxed NaGe₃P₃: space group Pmc2_1, 14 atoms in the primitive cell, 22.78 Å³ per atom, 3.48 g/cm³", "Neighbours: Na has 5 P (2 at 2.98, 2 at 3.11 and 1 at 3.14 Å) and 1 Ge at 3.04 Å. Ge1 has 2 P at 2.40 Å, 1 Ge at 2.55 Å and 1 Na at 3.04 Å. Ge2 has 3 P (1 at 2.36 and 2 at 2.38 Å) and 1 Ge at 2.55 Å [GeP₃, with angles of 99°]. Ge3 has 4 P (1 at 2.32 and 3 at 2.33 Å) [GeP₄ tetrahedron, angles 102 to 114°]. P1 has 3 Ge (2 at 2.33 and 1 at 2.36 Å) and 1 Na at 3.14 Å. P2 and P3 have 3 Ge at 2.32 to 2.40 Å and 2 Na at 2.98 to 3.11 Å. The shortest Na–Na distance is 3.63 Å.", "Formation energy: −0.222 eV per atom, from bcc Na (space group Im-3m), Ge (space group Fd-3m) and black P (space group Cmce; measured enthalpies usually start from red P or else from white P, which lies higher).", "Magnetism: no moments survive from a start with parallel spins.", "Band gap (r²SCAN): 1.39 eV, indirect, from the zone-boundary point k = (0, 0.5, 0) to the zone-boundary point k = (0.5, 0, 0). The least direct gap is 1.70 eV, at a point near k = (0, 0, 0.44). Here k is in the reciprocal axes of the conventional cell."]}, "run_times": {"this_calculation": ["r²SCAN single point, 2 runs (14 atoms): 13 s (32 k-points, spin-polarised) and 36 s (120 k-points) on 4 vCPUs (Intel Xeon).", "r²SCAN relaxation (14 atoms, 32 k-points, 7 steps): 49 s on 4 vCPUs (Intel Xeon Platinum 8259CL).", "r²SCAN single point with band energies, 3 runs (14 atoms, 32 k-points): from 14 s (bands at 7 k-points) to 51 s (bands at 71 k-points) on 4 vCPUs, summing to 89 s.", "Together these used 12 vCPU-minutes."]}}